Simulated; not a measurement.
{"formula": "RbMnBr4", "space_group": "C2/c", "property": "effective masses", "method": {"name": "r²SCAN+U+rVV10 without spin–orbit coupling or phonons, as the bare bands' conductivity masses, averaged over each edge's carriers at 300 K", "program": "The DFT code and BoltzTraP2 26.3.1", "known_error": "Our tests don't cover masses that fail their checks, or that are from a gap under 0.1 eV."}, "notes": ["These masses can depend strongly on the U, and with the same U two codes differed by a quarter in one of our tests. Real carriers in such a crystal may hop as small polarons, which are left out.", "The remaining notes are on the crystal's structure and ground state.", "In our tests on five chlorides and bromides, the gap in r²SCAN with a U was up to 1.5 eV too narrow.", "r²SCAN+U+rVV10 can choose the wrong magnetic order, or give one to a crystal that really has none."], "caution": "Some of these results are doubtful; see the notes after them.", "values": {"electron_mass_mₑ": null, "hole_mass_mₑ": null}, "structure": {"cell": {"a": 15.506, "b": 6.658, "c": 7.287, "beta": 108.21}, "sites": [["Rb", "4e", 0, 0.1514, 0.25], ["Mn", "4c", 0.25, 0.25, 0], ["Br", "8f", 0.0976, 0.3822, 0.9463], ["Br", "8f", 0.1922, -0.0809, 0.1717]], "relaxed_in": "r²SCAN+U+rVV10 (U = 1.7 eV on Mn)", "starting_structure": "a calculated one from the Alexandria database"}, "ground_state": {"method": "r²SCAN+U+rVV10", "program": "dft", "energy_above_hull_meV_per_atom": 75, "magnetic_order": "ferromagnetic"}, "notes_on_the_results": {"notes": ["Carrier masses, by BoltzTraP2 on the DFT code's bands in r²SCAN+U+rVV10 without spin–orbit coupling, whose gap is 0.05 eV. They are averaged over the carriers in all of a band edge's valleys at 300 K, with one relaxation time. Below, k is in the reciprocal axes of the conventional cell. The figures in these notes are only a guide, and aren't given as values.", "Electrons, whose edge lies at a point near k = (0.12, 0, −0.4): 0.71 mₑ at 3° from the normal to the bc plane, 1.42 at 3° from c and 2.04 along b, with a harmonic mean of 1.15. Their density-of-states mass, that of one band with both spins which would hold as many carriers as all their valleys do, is 1.31 mₑ. At the edge's own wavevector, the next band of its spin lies 0.27 eV higher. Among the states within 0.1 eV of the edge, that vertical distance falls to zero. The other spin's edge lies about 2.79 eV higher.", "Holes, whose edge lies at the zone-boundary point k = (1, 0, 0): 1.09 mₑ at 13° from c, 1.62 along b and 1.76 at 13° from the normal to the bc plane, with a harmonic mean of 1.42. Their density-of-states mass, that of one band with both spins which would hold as many carriers as all their valleys do, is 1.04 mₑ. At the edge's own wavevector, the next band of its spin lies 0.50 eV lower. Among the states within 0.1 eV of the edge, that vertical distance falls to about 0.32 eV. The other spin's edge lies about 0.41 eV lower.", "With a gap under 0.1 eV the masses are unsure, since a slight error in the levels could close it, or change a light mass greatly.", "The remaining notes are on the crystal's structure and ground state.", "The crystal's relaxation moved far from the starting structure.", "The gap depends on the magnetic order: on the k-points of the final runs in r²SCAN+U+rVV10, an order with opposed spins at +7.0 meV per Mn has a gap of about 0.4 eV, where the given order has none."]}, "run_times": {"this_property": ["r²SCAN+U+rVV10 single point with band energies, 7 runs (12 atoms, 384 k-points, spin-polarised): from 25 s (bands at 295 k-points) to 2.1 min (bands at 320 k-points) on 16 vCPUs, summing to 7.4 min.", "BoltzTraP2, band interpolation and Boltzmann transport (12 atoms, 6 bands, 642 irreducible k-points): 29 s on 4 vCPUs (AMD EPYC).", "Together these used 2.0 vCPU-hours."]}}